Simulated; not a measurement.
{"formula": "K2Hg3Sn2S8", "space_group": "Aea2", "property": "relaxed structure and ground state", "method": {"name": "r²SCAN0", "program": "dft", "in_general": "The crystal is relaxed with density functional theory in a plane-wave PAW code, using r²SCAN0, a hybrid of r²SCAN with a quarter of exact exchange, with spin. DFT starts from a learned potential's guess (PET-MAD or PET-OMat) where that lies near the starting structure, and from the starting structure too where the guess goes far. A few collinear magnetic orders are tried wherever a moment survives, and the relaxation keeps the starting symmetry unless such an order lowers it. All this is at 0 K, for perfectly ordered crystals, without zero-point energy, spin–orbit coupling, a Hubbard U or long-range dispersion forces. Here r²SCAN relaxes each crystal first and searches its magnetic orders. r²SCAN0 then relaxes it again on a coarser k-mesh, and its energy is corrected to the usual mesh by the change that r²SCAN shows between the two. In HSE06, where we tested it, that leaves an error of about 2 meV per atom in an insulator, and up to 20 in a metal. Where both functionals give a crystal no moments and a gap of over 0.15 eV, and r²SCAN shows that the coarser mesh displaces its structure, that is corrected in the same way.", "caveats": ["Here k is in the reciprocal axes of the conventional cell. r²SCAN0 is meant for wide gaps. In our tests, those that it put under 5 eV were 0.8 eV too wide on average."]}, "structure": {"cell": {"a": 19.725, "b": 9.987, "c": 8.554}, "sites": [["K", "8b", 0.119, 0.208, 0], ["Hg", "4a", 0, 0, 0.3576], ["Hg", "8b", 0.2468, 0.4618, 0.1861], ["Sn", "8b", 0.1343, 0.2148, 0.5037], ["S", "8b", 0.0309, 0.2261, 0.3528], ["S", "8b", 0.1281, 0.0143, 0.6578], ["S", "8b", 0.1335, 0.4145, 0.6601], ["S", "8b", 0.2312, 0.2136, 0.3467]], "relaxed_in": "r²SCAN0", "starting_structure": "a measured one from the Crystallography Open Database", "before_relaxation": {"space_group": "Aea2", "cell": {"a": 19.563, "b": 9.853, "c": 8.467}, "sites": [["K", "8b", 0.1163, 0.2066, 0], ["Hg", "4a", 0, 0, 0.3543], ["Hg", "8b", 0.2452, 0.4607, 0.1953], ["Sn", "8b", 0.1332, 0.215, 0.5071], ["S", "8b", 0.0308, 0.2302, 0.3483], ["S", "8b", 0.125, 0.0108, 0.6609], ["S", "8b", 0.1328, 0.4167, 0.665], ["S", "8b", 0.233, 0.2126, 0.3537]]}}, "values": {"volume_Å3_per_atom": 28.08, "density_g_per_cm3": 4.63, "formation_energy_eV_per_atom": -0.701, "band_gap_eV": 3.24, "least_direct_gap_eV": 3.87, "magnetic_order": "none"}, "measured": ["Measured at an unlisted temperature: a = 19.563 Å, b = 9.853 Å and c = 8.467 Å (Liao et al., Journal of the American Chemical Society, 2003; COD 4114010). The relaxed volume is 3.2% larger. In the measured cell, the relaxed fractional coordinates put every atom within 0.08 Å of its measured place."], "notes_on_the_results": {"notes": ["Relaxed K₂Hg₃Sn₂S₈: space group Aea2, 30 atoms in the primitive cell, 28.08 Å³ per atom, 4.63 g/cm³", "Neighbours: K has 8 S at 3.23 to 3.70 Å [KS₈ triangular dodecahedron]. Hg1 has 4 S (2 at 2.34 and 2 at 3.24 Å, the nearest two 178° apart) [HgS₄, with angles of 87, 92, 117 and 178°; 2 more S at 3.61 Å]. Hg2 has 4 S (2 at 2.41 to 2.42 and 2 at 2.85 to 2.90 Å, the nearest two 169° apart) [HgS₄, with angles of 89 to 169°]. Sn has 4 S (1 at 2.34, 2 at 2.40 and 1 at 2.42 Å) [SnS₄ tetrahedron, angles 105 to 113°]. S1 and S2 have 1 Hg at 2.34 to 2.41 Å, 1 Sn at 2.40 to 2.42 Å (Hg–S–Sn 100 to 101°) and 2 K at 3.28 to 3.51 Å. S3 has 1 Sn at 2.40 Å, 2 Hg at 2.42 and 3.24 Å and 2 K at 3.25 and 3.58 Å. S4 has 1 Sn at 2.34 Å, 2 Hg at 2.85 and 2.90 Å and 2 K at 3.23 and 3.70 Å. The shortest Hg–Sn distance is 3.63 Å and K–Hg 3.91 Å.", "Formation energy: −0.701 eV per atom, from bcc K (space group Im-3m), bcc Hg (space group Im-3m; r²SCAN0 puts this form 18 meV per atom lower than α-Hg), grey Sn (space group Fd-3m) and orthorhombic S₈ (space group Fddd).", "Magnetism: no moments.", "r²SCAN had relaxed the crystal to 28.29 Å³ per atom.", "Band gap (r²SCAN0): 3.24 eV, indirect, from the zone-boundary point k = (0, 1, 0) to Γ. The least direct gap is 3.87 eV, at Γ. On this structure r²SCAN's gap is 1.79 eV, and its least direct gap is 2.35 eV. Here k is in the reciprocal axes of the conventional cell. r²SCAN0 is meant for wide gaps. In our tests, those that it put under 5 eV were 0.8 eV too wide on average."]}, "run_times": {"this_calculation": ["r²SCAN single point, 3 runs (30 atoms): from 22 s (48 k-points) to 34 s (16 k-points, spin-polarised) on 16 vCPUs (AMD EPYC), summing to 82 s.", "r²SCAN single point (30 atoms, 9 k-points): 22 s on 4 vCPUs (AMD EPYC).", "r²SCAN relaxation (30 atoms, 16 k-points, 6 steps): 76 s on 16 vCPUs (Intel Xeon).", "r²SCAN0 relaxation (30 atoms, 9 k-points, 7 steps): 2.0 min on 32 vCPUs (AMD EPYC).", "r²SCAN single point with band energies, 2 runs (30 atoms, 16 k-points): 29 s (bands at 8 k-points) and 31 s (bands at 35 k-points) on 16 vCPUs (AMD EPYC).", "r²SCAN0 single point with band energies (30 atoms, 16 k-points, bands at 1 k-point): 2.3 min on 32 vCPUs (Intel Xeon).", "Together these used 3.3 vCPU-hours."]}}